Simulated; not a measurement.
{"formula": "Pb2TeI2", "space_group": "P-3m1", "property": "Bader charges", "method": {"name": "r²SCAN+rVV10, with Bader's analysis of the density", "program": "our DFT code", "known_error": "In our tests on over 100 crystals, our DFT code's and VASP's mean charges of an element differed by 0.01 e in the median, and by about 0.3 e at most, in perchlorates, where our DFT code's match a calculation with all the electrons."}, "notes": ["A Bader charge is not an oxidation state: in a salt it's usually smaller, and in an alloy it also counts how the atoms share the space.", "Our own script averages the atoms' charges, and gives any maximum of the density on a bond between two like atoms of a non-metal or metalloid to those atoms.", "The values leave out spin–orbit coupling.", "The remaining notes are on the crystal's structure and ground state.", "Without spin–orbit coupling, the gap in r²SCAN+rVV10 of a compound of Pb, Bi or Po can be far wider than the real one, as it is in PbTe and Bi₂Te₃.", "With spin–orbit coupling a gap in r²SCAN+rVV10 is usually too narrow, so it needn't be nearer the real one than the gap without."], "caution": "The crystal's structure or ground state is in some doubt; see the notes after the results.", "structure": {"cell": {"a": 4.573, "c": 10.83}, "sites": [["Pb", "2d", "1/3", "2/3", 0.1746], ["Te", "1a", 0, 0, 0], ["I", "2d", "1/3", "2/3", 0.6524]], "relaxed_in": "r²SCAN+rVV10", "starting_structure": "a calculated one, made by putting other elements into a structure from the Materials Project or the Crystallography Open Database and relaxing it with the learned potential PET-OMat"}, "values": {"mean_charges_e": {"Pb": 0.89, "Te": -0.81, "I": -0.49}, "mean_basin_volumes_Å3": {"Pb": 27.2, "Te": 41.4, "I": 49.6}}, "ground_state": {"method": "r²SCAN+rVV10", "program": "our DFT code", "energy_above_hull_meV_per_atom": 8, "magnetic_order": "none"}, "notes_on_the_results": {"notes": ["The remaining notes are on the crystal's structure and ground state.", "The crystal's relaxation moved far from the starting structure."]}, "run_times": {"this_property": ["Our DFT code, r²SCAN+rVV10 single point with Bader charges (5 atoms, 243 k-points): 10 s on 4 vCPUs (Intel Xeon)."]}}